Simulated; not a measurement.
{"formula": "MgZnSe2", "space_group": "Pmc2_1", "property": "surface energy and band edges", "of": {"face": "(0 1 0)", "termination": "ZnSe, with MgSe at 1.19 Å beneath it as cut"}, "method": {"name": "r²SCAN+rVV10 on a slab, with HSE06 for the band edges that are marked so", "program": "dft", "known_error": "In our tests on ten faces, ionisation energies were on average 0.4 eV off in HSE06 and 0.8 in r²SCAN, and up to 1.1 and 1.7 too low (MgO), and seven faces' affinities 0.3 and 0.4 eV off on average, and up to 0.9 and 1.2; the surface energy is untested."}, "notes": ["The band edges are the crystal's own, and leave out the face's states in the gap.", "The cut breaks 7.3 Zn–Se (2.44 Å) bonds per nm², for the two new faces together.", "The slab is bare and stoichiometric. A learned potential (PET-OMat) chose its cut and starting positions, from which r²SCAN+rVV10 relaxed it, with its middle held. A reconstruction may have been missed.", "The remaining notes are on the crystal's structure and ground state.", "The gap in r²SCAN+rVV10 is typically 20 to 30% too narrow, by our tests."], "values": {"surface_energy_J_per_m2": 0.49, "ionisation_energy_eV": 6.54, "electron_affinity_eV": 4.04, "ionisation_energy_hse06_eV": 6.86, "electron_affinity_hse06_eV": 3.85, "gap_at_face_eV": 2.37, "filled_surface_states_above_valence_top_eV": 0.13, "tensile_surface_stress_averaged_over_directions_N_per_m": 0.2, "outer_atoms_move_out_from_slab_middle_A": {"Zn": -0.58, "Se": 0.17}}, "structure": {"cell": {"a": 4.081, "b": 7.11, "c": 6.685}, "sites": [["Mg", "2a", 0, 0.1706, 0], ["Zn", "2b", 0.5, 0.3363, 0.4994], ["Se", "2a", 0, 0.1738, 0.3841], ["Se", "2b", 0.5, 0.3436, 0.8662]], "relaxed_in": "r²SCAN+rVV10", "starting_structure": "a calculated one from the Alexandria database", "slab": {"atoms": 24, "thickness_A": 21.3, "surface_cell": {"a": 4.08, "b": 6.68, "gamma": 90.0}}}, "ground_state": {"method": "r²SCAN+rVV10", "program": "dft", "energy_above_hull_meV_per_atom": 27, "magnetic_order": "none"}, "run_times": {"this_property": ["The learned potential PET-OMat, first guess at the structure, which DFT may not use (8 atoms): 8 s on 4 vCPUs (AMD EPYC).", "The learned potential PET-OMat, screening and relaxations of candidate slabs, 3 runs (at most 128 atoms): from 33 s (1 face) to 2.7 min (13 faces) on 16 vCPUs, summing to 3.9 min.", "r²SCAN+rVV10 relaxation in a fixed cell, 6 runs (cell with vacuum): from 11 s (16 atoms, 12 k-points, 4 steps) to 40 s (40 atoms, 6 k-points, 5 steps) on 16 vCPUs, summing to 2.2 min.", "r²SCAN+rVV10 single point, 10 runs: from 6 s (8 atoms, 54 k-points) to 72 s (24 atoms, 9 k-points, cell with vacuum) on 4 vCPUs, summing to 4.1 min.", "r²SCAN+rVV10 single point, 3 runs (40 atoms, 9 k-points, cell with vacuum): 13 to 33 s each on 16 vCPUs, summing to 68 s.", "r²SCAN+rVV10 single point with band energies, 3 runs (cell with vacuum): from 32 s (40 atoms, 9 k-points, bands at 16 k-points) to 43 s (24 atoms, 15 k-points, bands at 26 k-points) on 16 vCPUs, summing to 1.8 min.", "r²SCAN+rVV10 single point with band energies, 2 runs (8 atoms, bands at 1 k-point): 5 s (54 k-points) and 6 s (45 k-points) on 4 vCPUs (AMD EPYC).", "HSE06 single point, 4 runs: from 9 s (8 atoms, 54 k-points) to 49 s (24 atoms, 4 k-points, cell with vacuum) on 16 vCPUs, summing to 93 s.", "Together these used 3.1 vCPU-hours.", "These runs were for 3 cuts of its faces together."]}}